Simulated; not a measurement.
{"formula": "MgInCrS4", "space_group": "Imma", "property": "band gap", "method": {"name": "HSE06, without phonons or spin–orbit coupling", "program": "dft", "known_error": "In our tests on 44 magnetic insulators of 3d metals, HSE06 missed the measured gap, mostly an edge of absorption, by 0.7 eV on average, and was usually too wide."}, "notes": ["Whether the gap is direct is judged in the zone of the magnetic cell, which is twice as large as the crystal's primitive cell and folds its bands.", "HSE06 can open a false gap in a magnetic chalcogenide, pnictide or intermetallic compound of V, Cr, Fe, Co or Ni that is really a metal, or make a real gap far too wide: in one of our tests three times the measured one.", "HSE06 with spin–orbit coupling isn't set up here for magnets.", "Spin–orbit coupling, which is left out, may change this gap.", "The remaining notes are on the crystal's structure and ground state.", "r²SCAN can choose the wrong magnetic order, or give one to a crystal that really has none."], "structure": {"cell": {"a": 7.335, "b": 7.45, "c": 10.584}, "sites": [["Mg", "4e", 0, 0.25, 0.6246], ["In", "4a", 0, 0, 0], ["Cr", "4c", 0.25, 0.25, 0.25], ["S", "8h", 0, 0.0291, 0.2478], ["S", "8i", 0.2428, 0.25, 0.0199]], "relaxed_in": "r²SCAN", "starting_structure": "a calculated one from the Materials Project"}, "values": {"band_gap_eV": 2.49, "gap_type": "indirect", "least_direct_gap_eV": 2.68, "band_gap_with_spin_orbit_eV": null}, "ground_state": {"method": "r²SCAN", "program": "dft", "energy_above_hull_meV_per_atom": 24, "band_gap_eV": 1.69, "magnetic_order": "antiferromagnetic"}, "run_times": {"this_property": ["HSE06 single point with band energies (28 atoms, 18 k-points, bands at 6 k-points, spin-polarised): 71 s on 32 vCPUs (AMD EPYC)."]}}